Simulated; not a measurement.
{"series": "Guests between the atoms in AlAs (F-43m)", "what_changes": "the guest", "about": "These values are gathered from the members' own records, and the series may have further members that aren't given here. A pair of members is compared in the methods that have both. The methods disagree on it if two put it in opposite orders, each by more than any stated margin, and it's otherwise too close to tell if one is within that margin. Signs are counted likewise. A percentage is null where the mean size is within the margin. Agreement between methods doesn't show that they're right.", "quantities": [{"quantity": "the donor level, at which it stops being positive, in eV below the conduction-band bottom", "methods_and_checks": ["Each member is one guest atom in a supercell at one k-point, corrected for the cell's size, and usually by a larger cell in r²SCAN, which in narrow gaps has four. With VASP its structures were searched for in PBEsol and relaxed in r²SCAN, with rVV10 where that is named. The hybrids HSE06 and DD-RSH-CAM, in our DFT code, start mainly from those and from each other's, and r²SCAN's levels are set against HSE06's band edges, so the three aren't independent. Spin–orbit coupling is left out. Where an element has several sites, members may be on different ones. A value that isn't settled is left out, and the members' own records have further doubts. On 104 measured levels r²SCAN was 14% of the gap off on average, which passed our mark. It missed on 3d metals on a site and in Ge. On 105 measured levels HSE06 was 13% of the gap off on average, which passed our mark. It missed on 3d metals on a site, on interstitials and in Ge. On 98 measured levels DD-RSH-CAM was 16% of the gap off on average, which passed our mark. It missed on 3d metals on a site, on interstitials, in Ge, on single acceptors, on interstitial hydrogen and on 3d metals. The tests of the method as it's run here weren't blind: the calculation, and our rules for which values count, were refined after results on those cases had been seen, though nothing was fitted to them. In earlier blind tests against measurement, all three passed our mark on hydrogen and missed it on single donors, and r²SCAN passed it on 3d metals and missed it on single acceptors. A level in the gap is never negative, so the tally of signs says nothing here."], "members": [{"member": "H", "note": "It is (+1/−1) in each method.", "r²SCAN": 1.06, "HSE06": 1.06, "DD-RSH-CAM": 1.12}, {"member": "Li", "note": "A hydrogen-like model gives it in each method.", "r²SCAN": 0.04, "HSE06": 0.04, "DD-RSH-CAM": 0.04}, {"member": "B", "note": "It was also given starting structures that our other runs suggested, which other members may have lacked. At a charge of +3 it has taken one Al's site in r²SCAN, so the atom without a site is the host's.", "r²SCAN": 0.78, "HSE06": 0.73, "DD-RSH-CAM": 0.82}, {"member": "C", "r²SCAN": 1.5, "HSE06": 1.51, "DD-RSH-CAM": 1.58}, {"member": "N", "r²SCAN": 1.77, "HSE06": 1.83, "DD-RSH-CAM": 1.89}, {"member": "O", "note": "None is counted, though there may be one, in each method."}, {"member": "F", "note": "It is (+1/−1) in each method.", "r²SCAN": 1.67, "HSE06": 1.66, "DD-RSH-CAM": 1.72}, {"member": "Na", "note": "A hydrogen-like model gives it in each method.", "r²SCAN": 0.04, "HSE06": 0.04, "DD-RSH-CAM": 0.04}, {"member": "Mg", "note": "It is (+2/0) in each method. At a charge of 0 it has taken one Al's site in r²SCAN, so the atom without a site is the host's.", "r²SCAN": 0.34, "HSE06": 0.37, "DD-RSH-CAM": 0.45}, {"member": "Si", "note": "It is (+2/0) in HSE06. It was also given starting structures that our other runs suggested, which other members may have lacked. At a charge of +4 it has taken one Al's site in r²SCAN, so the atom without a site is the host's. At a charge of −2 it has taken one As's site in r²SCAN, so the atom without a site is the host's.", "r²SCAN": 0.75, "HSE06": 0.82, "DD-RSH-CAM": 0.84}, {"member": "P", "note": "It is (+1/−1) in HSE06 and DD-RSH-CAM. It isn't settled in r²SCAN. At a charge of +3 and +1 it has taken one As's site in r²SCAN, so the atom without a site is the host's.", "HSE06": 1.1, "DD-RSH-CAM": 1.16}, {"member": "Cl", "note": "It is (+1/−1) in each method.", "r²SCAN": 0.98, "HSE06": 1.0, "DD-RSH-CAM": 1.05}, {"member": "Ar", "note": "None was found in each method."}, {"member": "K", "note": "A hydrogen-like model gives it in each method.", "r²SCAN": 0.04, "HSE06": 0.04, "DD-RSH-CAM": 0.04}, {"member": "Mn", "note": "It isn't settled in DD-RSH-CAM.", "r²SCAN": 0.31, "HSE06": 0.14}, {"member": "Fe", "note": "It isn't settled in DD-RSH-CAM.", "r²SCAN": 0.76, "HSE06": 0.33}, {"member": "Co", "note": "It isn't settled in DD-RSH-CAM.", "r²SCAN": 0.26, "HSE06": 0.04}, {"member": "Ni", "note": "It isn't settled in DD-RSH-CAM.", "r²SCAN": 1.48, "HSE06": 1.13}, {"member": "Cu", "note": "A hydrogen-like model gives it in HSE06 and DD-RSH-CAM.", "r²SCAN": 0.06, "HSE06": 0.04, "DD-RSH-CAM": 0.04}, {"member": "Zn", "note": "It is (+2/0) in r²SCAN and HSE06.", "r²SCAN": 0.83, "HSE06": 0.77, "DD-RSH-CAM": 0.75}, {"member": "Mo", "r²SCAN": 1.05, "HSE06": 1.06, "DD-RSH-CAM": 1.1}, {"member": "Ru", "r²SCAN": 1.05, "HSE06": 1.11, "DD-RSH-CAM": 1.31}, {"member": "Pd", "r²SCAN": 1.74, "HSE06": 1.85, "DD-RSH-CAM": 1.85}, {"member": "Ag", "note": "A spread carrier makes it less sure in HSE06. It isn't settled in DD-RSH-CAM.", "r²SCAN": 0.18, "HSE06": 0.12}, {"member": "Ta", "r²SCAN": 0.48, "HSE06": 0.48, "DD-RSH-CAM": 0.56}, {"member": "W", "r²SCAN": 0.96, "HSE06": 0.96, "DD-RSH-CAM": 1.03}, {"member": "Au", "note": "It isn't settled in r²SCAN.", "HSE06": 0.45, "DD-RSH-CAM": 0.51}], "agreement": {"margin": 0.05, "all methods": {"on_each_member's_sign": {"agree": 20, "disagree": 0, "too_close_to_tell": 5}, "on_each_pair's_order": {"agree": 257, "disagree": 3, "too_close_to_tell": 30}}, "r²SCAN against HSE06": {"on_each_member's_sign": {"agree": 18, "disagree": 0, "too_close_to_tell": 5}, "on_each_pair's_order": {"agree": 225, "disagree": 2, "too_close_to_tell": 26}, "mean_difference": 0.0435, "mean_absolute_difference_as_percent_of_the_mean_size": 10.2, "mean_absolute_difference_in_changes_between_members_as_percent_of_their_mean_size": 18.2}, "DD-RSH-CAM against HSE06": {"on_each_member's_sign": {"agree": 16, "disagree": 0, "too_close_to_tell": 4}, "on_each_pair's_order": {"agree": 171, "disagree": 0, "too_close_to_tell": 19}, "mean_difference": 0.049, "mean_absolute_difference_as_percent_of_the_mean_size": 6.0, "mean_absolute_difference_in_changes_between_members_as_percent_of_their_mean_size": 7.6}}}, {"quantity": "the acceptor level, at which it turns negative, in eV above the valence-band top", "methods_and_checks": ["Each member is one guest atom in a supercell at one k-point, corrected for the cell's size, and usually by a larger cell in r²SCAN, which in narrow gaps has four. With VASP its structures were searched for in PBEsol and relaxed in r²SCAN, with rVV10 where that is named. The hybrids HSE06 and DD-RSH-CAM, in our DFT code, start mainly from those and from each other's, and r²SCAN's levels are set against HSE06's band edges, so the three aren't independent. Spin–orbit coupling is left out. Where an element has several sites, members may be on different ones. A value that isn't settled is left out, and the members' own records have further doubts. On 104 measured levels r²SCAN was 14% of the gap off on average, which passed our mark. It missed on 3d metals on a site and in Ge. On 105 measured levels HSE06 was 13% of the gap off on average, which passed our mark. It missed on 3d metals on a site, on interstitials and in Ge. On 98 measured levels DD-RSH-CAM was 16% of the gap off on average, which passed our mark. It missed on 3d metals on a site, on interstitials, in Ge, on single acceptors, on interstitial hydrogen and on 3d metals. The tests of the method as it's run here weren't blind: the calculation, and our rules for which values count, were refined after results on those cases had been seen, though nothing was fitted to them. In earlier blind tests against measurement, all three passed our mark on hydrogen and missed it on single donors, and r²SCAN passed it on 3d metals and missed it on single acceptors. A level in the gap is never negative, so the tally of signs says nothing here."], "members": [{"member": "H", "note": "It is (+1/−1) in each method.", "r²SCAN": 1.03, "HSE06": 1.03, "DD-RSH-CAM": 1.12}, {"member": "Li", "note": "None was found in each method."}, {"member": "B", "note": "It was also given starting structures that our other runs suggested, which other members may have lacked. At a charge of +3 it has taken one Al's site in r²SCAN, so the atom without a site is the host's.", "r²SCAN": 1.64, "HSE06": 1.47, "DD-RSH-CAM": 1.6}, {"member": "C", "r²SCAN": 1.55, "HSE06": 1.37, "DD-RSH-CAM": 1.49}, {"member": "N", "r²SCAN": 1.23, "HSE06": 1.21, "DD-RSH-CAM": 1.3}, {"member": "O", "note": "It is (0/−2) in each method.", "r²SCAN": 1.05, "HSE06": 1.1, "DD-RSH-CAM": 1.22}, {"member": "F", "note": "It is (+1/−1) in each method.", "r²SCAN": 0.42, "HSE06": 0.43, "DD-RSH-CAM": 0.52}, {"member": "Na", "note": "None was found in each method."}, {"member": "Mg", "note": "None is counted, though there may be one, in each method. At a charge of 0 it has taken one Al's site in r²SCAN, so the atom without a site is the host's."}, {"member": "Si", "note": "It is (0/−2) in each method. It was also given starting structures that our other runs suggested, which other members may have lacked. At a charge of +4 it has taken one Al's site in r²SCAN, so the atom without a site is the host's. At a charge of −2 it has taken one As's site in r²SCAN, so the atom without a site is the host's.", "r²SCAN": 1.83, "HSE06": 1.81, "DD-RSH-CAM": 1.91}, {"member": "P", "note": "It is (+1/−1) in HSE06 and DD-RSH-CAM. It rests on a trapped carrier's orbital in r²SCAN. At a charge of +3 and +1 it has taken one As's site in r²SCAN, so the atom without a site is the host's.", "r²SCAN": 1.11, "HSE06": 0.99, "DD-RSH-CAM": 1.07}, {"member": "Cl", "note": "It is (+1/−1) in each method.", "r²SCAN": 1.11, "HSE06": 1.09, "DD-RSH-CAM": 1.18}, {"member": "Ar", "note": "None was found in each method."}, {"member": "K", "note": "None was found in each method."}, {"member": "Ti", "note": "None is counted, though there may be one, in each method."}, {"member": "Cr", "note": "None is counted, though there may be one, in each method."}, {"member": "Mn", "note": "None was found in r²SCAN and HSE06. It isn't settled in DD-RSH-CAM."}, {"member": "Fe", "note": "None was found in r²SCAN and HSE06. It isn't settled in DD-RSH-CAM."}, {"member": "Co", "note": "None was found in HSE06. It isn't settled in DD-RSH-CAM.", "r²SCAN": 1.97}, {"member": "Ni", "note": "None was found in r²SCAN and HSE06. None is counted, though there may be one, in DD-RSH-CAM."}, {"member": "Cu", "note": "None was found in HSE06 and DD-RSH-CAM.", "r²SCAN": 2.05}, {"member": "Zn", "note": "None is counted, though there may be one, in each method."}, {"member": "Mo", "note": "None was found in each method."}, {"member": "Ru", "note": "None was found in each method."}, {"member": "Pd", "note": "None is counted, though there may be one, in each method."}, {"member": "Ag", "note": "None was found in r²SCAN and HSE06. It isn't settled in DD-RSH-CAM."}, {"member": "Ta", "note": "None was found in r²SCAN and HSE06.", "DD-RSH-CAM": 2.14}, {"member": "W", "note": "None was found in each method."}, {"member": "Au", "note": "It isn't settled in r²SCAN.", "HSE06": 1.74, "DD-RSH-CAM": 1.83}], "agreement": {"margin": 0.05, "all methods": {"on_each_member's_sign": {"agree": 10, "disagree": 0}, "on_each_pair's_order": {"agree": 40, "disagree": 1, "too_close_to_tell": 4}}, "DD-RSH-CAM against r²SCAN": {"on_each_member's_sign": {"agree": 9, "disagree": 0}, "on_each_pair's_order": {"agree": 31, "disagree": 1, "too_close_to_tell": 4}, "mean_difference": 0.0489, "mean_absolute_difference_as_percent_of_the_mean_size": 6.6, "mean_absolute_difference_in_changes_between_members_as_percent_of_their_mean_size": 18.7}, "HSE06 against r²SCAN": {"on_each_member's_sign": {"agree": 9, "disagree": 0}, "on_each_pair's_order": {"agree": 31, "disagree": 1, "too_close_to_tell": 4}, "mean_difference": -0.0522, "mean_absolute_difference_as_percent_of_the_mean_size": 5.4, "mean_absolute_difference_in_changes_between_members_as_percent_of_their_mean_size": 19.8}}}, {"quantity": "formation energy from the elements at 0 K, with the Fermi level in mid-gap, in eV", "methods_and_checks": ["The guest comes from its element at 0 K, and any atom that it replaces returns to its own, so no compound limits their chemical potentials. The Fermi level is in the middle of HSE06's gap, and each method has its own lowest charge there. The elements have r²SCAN's structures and magnetic orders in each method, but for weak moments and moves worth under 0.05 eV, and any change that r²SCAN found in a larger supercell is added in each. Unless it's noted otherwise, the r²SCAN and rev-vdW-DF2 values are VASP's, shifted by our DFT code's difference from it on single points in r²SCAN. The HSE06 value comes from the same code and supercells as its levels, with no dispersion forces. The rev-vdW-DF2 value comes from single points in VASP on r²SCAN's structures and spins, at each charge within 0.5 eV of the lowest in r²SCAN. HSE06's and rev-vdW-DF2's formation energies haven't been checked against measurements."], "members": [{"member": "H", "r²SCAN": 1.44, "HSE06": 1.43, "rev-vdW-DF2": 1.25}, {"member": "Li", "r²SCAN": -0.5, "HSE06": -0.47, "rev-vdW-DF2": -0.43}, {"member": "B", "note": "It was also given starting structures that our other runs suggested, which other members may have lacked. At a charge of +3 it has taken one Al's site in r²SCAN, so the atom without a site is the host's.", "r²SCAN": 4.32, "HSE06": 4.41, "rev-vdW-DF2": 4.2}, {"member": "C", "r²SCAN": 4.45, "HSE06": 4.67, "rev-vdW-DF2": 4.5}, {"member": "N", "r²SCAN": 1.9, "HSE06": 2.12, "rev-vdW-DF2": 1.81}, {"member": "O", "note": "The charge in mid-gap is 0 in r²SCAN, 0 in HSE06, −2 in rev-vdW-DF2.", "r²SCAN": -1.58, "HSE06": -1.42, "rev-vdW-DF2": -1.78}, {"member": "F", "r²SCAN": -2.93, "HSE06": -2.72, "rev-vdW-DF2": -2.94}, {"member": "Na", "r²SCAN": 0.76, "HSE06": 0.88, "rev-vdW-DF2": 0.9}, {"member": "Mg", "note": "At a charge of 0 it has taken one Al's site in r²SCAN, so the atom without a site is the host's.", "r²SCAN": 1.16, "HSE06": 1.21, "rev-vdW-DF2": 1.26}, {"member": "Si", "note": "It was also given starting structures that our other runs suggested, which other members may have lacked. At a charge of +4 it has taken one Al's site in r²SCAN, so the atom without a site is the host's. At a charge of −2 it has taken one As's site in r²SCAN, so the atom without a site is the host's.", "r²SCAN": 3.92, "HSE06": 3.88, "rev-vdW-DF2": 3.45}, {"member": "P", "note": "The charge in mid-gap is 0 in r²SCAN, −1 in HSE06. At a charge of +3 and +1 it has taken one As's site in r²SCAN, so the atom without a site is the host's.", "r²SCAN": 3.24, "HSE06": 3.23}, {"member": "Cl", "r²SCAN": 1.42, "HSE06": 1.53, "rev-vdW-DF2": 1.1}, {"member": "Ar", "r²SCAN": 4.68, "HSE06": 4.68, "rev-vdW-DF2": 4.26}, {"member": "K", "r²SCAN": 2.7, "HSE06": 2.82, "rev-vdW-DF2": 2.53}, {"member": "Ti", "r²SCAN": 1.22, "rev-vdW-DF2": 1.6}, {"member": "Cr", "r²SCAN": 1.62, "rev-vdW-DF2": 2.1}, {"member": "Mn", "note": "HSE06's value rests on elemental Mn, and a hybrid is poorly suited to a magnetic metal.", "r²SCAN": 1.46, "HSE06": 0.98, "rev-vdW-DF2": 2.05}, {"member": "Fe", "note": "HSE06's value rests on elemental Fe, and a hybrid is poorly suited to a magnetic metal.", "r²SCAN": 2.12, "HSE06": 1.52, "rev-vdW-DF2": 2.32}, {"member": "Co", "note": "HSE06's value rests on elemental Co, and a hybrid is poorly suited to a magnetic metal.", "r²SCAN": 1.52, "HSE06": 0.78, "rev-vdW-DF2": 1.92}, {"member": "Ni", "note": "HSE06's value rests on elemental Ni, and a hybrid is poorly suited to a magnetic metal.", "r²SCAN": 1.32, "HSE06": 1.03, "rev-vdW-DF2": 1.21}, {"member": "Cu", "r²SCAN": 1.32, "HSE06": 1.07, "rev-vdW-DF2": 1.32}, {"member": "Zn", "r²SCAN": 2.14, "HSE06": 2.1, "rev-vdW-DF2": 2.16}, {"member": "Mo", "note": "HSE06's value rests on elemental Mo, and a hybrid is poorly suited to a metal with partly filled d bands.", "r²SCAN": 3.0, "HSE06": 2.81, "rev-vdW-DF2": 3.06}, {"member": "Ru", "note": "The charge in mid-gap is 0 in r²SCAN, 0 in HSE06, +1 in rev-vdW-DF2. HSE06's value rests on elemental Ru, and a hybrid is poorly suited to a metal with partly filled d bands.", "r²SCAN": 2.25, "HSE06": 1.78, "rev-vdW-DF2": 2.43}, {"member": "Pd", "note": "HSE06's value rests on elemental Pd, and a hybrid is poorly suited to a metal with partly filled d bands.", "r²SCAN": 0.91, "HSE06": 0.46, "rev-vdW-DF2": 0.88}, {"member": "Ag", "r²SCAN": 1.93, "HSE06": 1.82, "rev-vdW-DF2": 1.87}, {"member": "Ta", "note": "The charge in mid-gap is +2 in r²SCAN, +2 in HSE06, +1 in rev-vdW-DF2. HSE06's value rests on elemental Ta, and a hybrid is poorly suited to a metal with partly filled d bands.", "r²SCAN": 3.54, "HSE06": 3.46, "rev-vdW-DF2": 3.78}, {"member": "W", "note": "HSE06's value rests on elemental W, and a hybrid is poorly suited to a metal with partly filled d bands.", "r²SCAN": 4.26, "HSE06": 4.22, "rev-vdW-DF2": 4.3}, {"member": "Au", "HSE06": 2.11}], "agreement": {"margin": 0.1, "all methods": {"on_each_member's_sign": {"agree": 28, "disagree": 0}, "on_each_pair's_order": {"agree": 321, "disagree": 28, "too_close_to_tell": 27}}, "HSE06 against r²SCAN": {"on_each_member's_sign": {"agree": 26, "disagree": 0}, "on_each_pair's_order": {"agree": 292, "disagree": 11, "too_close_to_tell": 22}, "mean_difference": -0.095, "mean_absolute_difference_as_percent_of_the_mean_size": 8.4, "mean_absolute_difference_in_changes_between_members_as_percent_of_their_mean_size": 14.7}, "rev-vdW-DF2 against r²SCAN": {"on_each_member's_sign": {"agree": 27, "disagree": 0}, "on_each_pair's_order": {"agree": 313, "disagree": 10, "too_close_to_tell": 28}, "mean_difference": 0.0281, "mean_absolute_difference_as_percent_of_the_mean_size": 8.5, "mean_absolute_difference_in_changes_between_members_as_percent_of_their_mean_size": 15.0}}}, {"quantity": "its charge with the Fermi level in mid-gap", "methods_and_checks": ["Each member is one guest atom in a supercell at one k-point, corrected for the cell's size, and usually by a larger cell in r²SCAN, which in narrow gaps has four. With VASP its structures were searched for in PBEsol and relaxed in r²SCAN, with rVV10 where that is named. The hybrids HSE06 and DD-RSH-CAM, in our DFT code, start mainly from those and from each other's, and r²SCAN's levels are set against HSE06's band edges, so the three aren't independent. Spin–orbit coupling is left out. Where an element has several sites, members may be on different ones. A value that isn't settled is left out, and the members' own records have further doubts. On 104 measured levels r²SCAN was 14% of the gap off on average, which passed our mark. It missed on 3d metals on a site and in Ge. On 105 measured levels HSE06 was 13% of the gap off on average, which passed our mark. It missed on 3d metals on a site, on interstitials and in Ge. On 98 measured levels DD-RSH-CAM was 16% of the gap off on average, which passed our mark. It missed on 3d metals on a site, on interstitials, in Ge, on single acceptors, on interstitial hydrogen and on 3d metals. The tests of the method as it's run here weren't blind: the calculation, and our rules for which values count, were refined after results on those cases had been seen, though nothing was fitted to them. In earlier blind tests against measurement, all three passed our mark on hydrogen and missed it on single donors, and r²SCAN passed it on 3d metals and missed it on single acceptors. In the tallies, a charge of 0 or two equal charges count as too close to tell."], "members": [{"member": "H", "r²SCAN": -1.0, "HSE06": -1.0, "DD-RSH-CAM": 1.0}, {"member": "Li", "r²SCAN": 1.0, "HSE06": 1.0, "DD-RSH-CAM": 1.0}, {"member": "B", "note": "It was also given starting structures that our other runs suggested, which other members may have lacked. At a charge of +3 it has taken one Al's site in r²SCAN, so the atom without a site is the host's.", "r²SCAN": 1.0, "HSE06": 1.0, "DD-RSH-CAM": 1.0}, {"member": "C", "r²SCAN": 0.0, "HSE06": 0.0, "DD-RSH-CAM": 0.0}, {"member": "N", "r²SCAN": 0.0, "HSE06": 0.0, "DD-RSH-CAM": 0.0}, {"member": "O", "r²SCAN": 0.0, "HSE06": 0.0, "DD-RSH-CAM": 0.0}, {"member": "F", "r²SCAN": -1.0, "HSE06": -1.0, "DD-RSH-CAM": -1.0}, {"member": "Na", "r²SCAN": 1.0, "HSE06": 1.0, "DD-RSH-CAM": 1.0}, {"member": "Mg", "note": "At a charge of 0 it has taken one Al's site in r²SCAN, so the atom without a site is the host's.", "r²SCAN": 2.0, "HSE06": 2.0, "DD-RSH-CAM": 2.0}, {"member": "Si", "note": "It was also given starting structures that our other runs suggested, which other members may have lacked. At a charge of +4 it has taken one Al's site in r²SCAN, so the atom without a site is the host's. At a charge of −2 it has taken one As's site in r²SCAN, so the atom without a site is the host's.", "r²SCAN": 2.0, "HSE06": 2.0, "DD-RSH-CAM": 2.0}, {"member": "P", "note": "At a charge of +3 and +1 it has taken one As's site in r²SCAN, so the atom without a site is the host's.", "r²SCAN": 0.0, "HSE06": -1.0, "DD-RSH-CAM": -1.0}, {"member": "Cl", "r²SCAN": 1.0, "HSE06": 1.0, "DD-RSH-CAM": 1.0}, {"member": "Ar", "r²SCAN": 0.0, "HSE06": 0.0, "DD-RSH-CAM": 0.0}, {"member": "K", "r²SCAN": 1.0, "HSE06": 1.0, "DD-RSH-CAM": 1.0}, {"member": "Ti", "r²SCAN": 1.0}, {"member": "Cr", "r²SCAN": 1.0}, {"member": "Mn", "r²SCAN": 2.0, "HSE06": 2.0}, {"member": "Fe", "r²SCAN": 1.0, "HSE06": 1.0}, {"member": "Co", "r²SCAN": 1.0, "HSE06": 1.0}, {"member": "Ni", "r²SCAN": 0.0, "HSE06": 0.0}, {"member": "Cu", "r²SCAN": 1.0, "HSE06": 1.0, "DD-RSH-CAM": 1.0}, {"member": "Zn", "r²SCAN": 2.0, "HSE06": 2.0, "DD-RSH-CAM": 2.0}, {"member": "Mo", "r²SCAN": 0.0, "HSE06": 0.0, "DD-RSH-CAM": 1.0}, {"member": "Ru", "r²SCAN": 0.0, "HSE06": 0.0, "DD-RSH-CAM": 0.0}, {"member": "Pd", "r²SCAN": 0.0, "HSE06": 0.0, "DD-RSH-CAM": 0.0}, {"member": "Ag", "r²SCAN": 1.0, "HSE06": 1.0}, {"member": "Ta", "r²SCAN": 2.0, "HSE06": 2.0, "DD-RSH-CAM": 2.0}, {"member": "W", "r²SCAN": 1.0, "HSE06": 1.0, "DD-RSH-CAM": 1.0}, {"member": "Au", "HSE06": 1.0, "DD-RSH-CAM": 1.0}], "agreement": {"all methods": {"on_each_member's_sign": {"agree": 17, "disagree": 1, "too_close_to_tell": 9}, "on_each_pair's_order": {"agree": 222, "disagree": 7, "too_close_to_tell": 117}}, "HSE06 against r²SCAN": {"on_each_member's_sign": {"agree": 17, "disagree": 0, "too_close_to_tell": 9}, "on_each_pair's_order": {"agree": 231, "disagree": 0, "too_close_to_tell": 94}, "mean_difference": -0.0385, "mean_absolute_difference_as_percent_of_the_mean_size": 4.5, "mean_absolute_difference_in_changes_between_members_as_percent_of_their_mean_size": 7.9}, "DD-RSH-CAM against r²SCAN": {"on_each_member's_sign": {"agree": 12, "disagree": 1, "too_close_to_tell": 8}, "on_each_pair's_order": {"agree": 131, "disagree": 7, "too_close_to_tell": 72}, "mean_difference": 0.0952, "mean_absolute_difference_as_percent_of_the_mean_size": 23.5, "mean_absolute_difference_in_changes_between_members_as_percent_of_their_mean_size": 36.1}}}, {"quantity": "the distance from the guest to its nearest atom at that charge, in Å", "methods_and_checks": ["It is VASP's, in the first supercell, after a search in PBEsol, and wasn't checked against measurement. Each functional relaxes from the last one's structure, and stops once it's predicted to gain under 8 meV more (16 in r²SCAN, after its first step), so distances may be a few hundredths of an Å off its own minimum, or still the last one's."], "members": [{"member": "H", "r²SCAN": 1.84}, {"member": "Li", "r²SCAN": 2.47}, {"member": "B", "note": "It was also given starting structures that our other runs suggested, which other members may have lacked. At a charge of +3 it has taken one Al's site in r²SCAN, so the atom without a site is the host's.", "r²SCAN": 1.85}, {"member": "C", "r²SCAN": 1.86}, {"member": "N", "r²SCAN": 1.82}, {"member": "O", "r²SCAN": 1.71}, {"member": "F", "r²SCAN": 1.91}, {"member": "Na", "r²SCAN": 2.63}, {"member": "Mg", "note": "At a charge of 0 it has taken one Al's site in r²SCAN, so the atom without a site is the host's.", "r²SCAN": 2.5}, {"member": "Si", "note": "It was also given starting structures that our other runs suggested, which other members may have lacked. At a charge of +4 it has taken one Al's site in r²SCAN, so the atom without a site is the host's. At a charge of −2 it has taken one As's site in r²SCAN, so the atom without a site is the host's.", "r²SCAN": 2.6}, {"member": "P", "note": "At a charge of +3 and +1 it has taken one As's site in r²SCAN, so the atom without a site is the host's.", "r²SCAN": 2.27}, {"member": "Cl", "r²SCAN": 2.17}, {"member": "Ar", "r²SCAN": 2.59}, {"member": "K", "r²SCAN": 2.69}, {"member": "Ti", "r²SCAN": 2.6}, {"member": "Cr", "r²SCAN": 2.53}, {"member": "Mn", "r²SCAN": 2.5}, {"member": "Fe", "r²SCAN": 2.53}, {"member": "Co", "r²SCAN": 2.52}, {"member": "Ni", "r²SCAN": 2.39}, {"member": "Cu", "r²SCAN": 2.47}, {"member": "Zn", "r²SCAN": 2.49}, {"member": "Mo", "r²SCAN": 2.52}, {"member": "Ru", "r²SCAN": 2.5}, {"member": "Pd", "r²SCAN": 2.53}, {"member": "Ag", "r²SCAN": 2.58}, {"member": "Ta", "r²SCAN": 2.65}, {"member": "W", "r²SCAN": 2.53}]}]}